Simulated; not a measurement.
{"formula": "Eu2IrGa3", "space_group": "P6_3/mmc", "property": "Raman spectrum", "method": {"name": "harmonic modes at Γ, from force constants by displacements in r²SCAN", "program": "The DFT code, with our own scripts for the modes and their symmetries", "known_error": "In our tests on 8 metals, half of 23 measured Raman lines were met within 2.1%, but three were 13 to 15% off."}, "notes": ["The lines' areas aren't calculated.", "The magnetic order has less symmetry than the atoms, and the modes are averaged over its domains, so any splitting that it causes is left out.", "Scattering by magnons is left out.", "The k-points can move a metal's low modes far: in our tests a denser mesh raised one by half in one metal, and made a large imaginary one real in another.", "The values leave out spin–orbit coupling.", "The remaining notes are on the crystal's structure and ground state.", "r²SCAN puts Eu's filled 4f levels too high, which narrows the gap of a compound of divalent Eu or closes it, and its volume can be 5% too small.", "r²SCAN can choose the wrong magnetic order in a metal."], "caution": "Some of these results are doubtful; see the notes after them.", "values": {"lines_allowed_by_symmetry": 7, "strongest_line_cm-1": null, "strongest_line_percent_of_area": null, "strongest_line_efficiency_1e-9_per_cm_per_sr": null, "total_efficiency_1e-9_per_cm_per_sr": null, "lines": [{"frequency_cm-1": 86, "symmetry": "E2g", "kinetic_energy_and_motion": "Eu 61%, Ga 39%"}, {"frequency_cm-1": 100, "symmetry": "E1g", "kinetic_energy_and_motion": "Eu 97%"}, {"frequency_cm-1": 103, "symmetry": "A1g", "kinetic_energy_and_motion": "Eu 97%"}, {"frequency_cm-1": 114, "symmetry": "E2g", "kinetic_energy_and_motion": "Ga 81%, Eu 19%"}, {"frequency_cm-1": 159, "symmetry": "E1g", "kinetic_energy_and_motion": "Ga 97%"}, {"frequency_cm-1": 160, "symmetry": "E2g", "kinetic_energy_and_motion": "Ga 80%, Eu 20%"}, {"frequency_cm-1": 217, "symmetry": "A1g", "kinetic_energy_and_motion": "Ga 97%"}], "optical_modes_by_where_symmetry_allows_them": {"Raman": "2A1g + 2E1g + 3E2g", "infrared": "2A2u + 3E1u", "neither Raman nor infrared": "A2g + 2B1g + B1u + 3B2u + 3E2u"}}, "structure": {"cell": {"a": 5.634, "c": 8.651}, "sites": [["Eu", "4f", "1/3", "2/3", 0.0526], ["Ir", "2a", 0, 0, 0], ["Ga", "6h", 0.8406, 0.6812, 0.25]], "relaxed_in": "r²SCAN", "starting_structure": "a measured one from the Crystallography Open Database"}, "ground_state": {"method": "r²SCAN", "program": "dft", "energy_above_hull_meV_per_atom": 0, "magnetic_order": "antiferromagnetic", "kind_of_order_is_decided_in_this_method": false}, "notes_on_the_results": {"notes": ["In r²SCAN the crystal has no gap, so any laser would be in resonance.", "A separate calculation of its harmonic spectrum, by frozen waves, found no imaginary mode at its own wavevectors.", "The remaining notes are on the crystal's structure and ground state.", "The magnetic order is undecided, since the lowest states are too close to rank with confidence.", "Spin–orbit coupling takes the ground state's density of states at the Fermi level from 0.81 to 0.99 per eV per atom. So large a change may come from a sharp peak, and is then unreliable."]}, "run_times": {"this_property": ["r²SCAN finite-difference Γ-point phonons with their ground state (24 atoms, 200 k-points, spin-polarised): 1.7 h on 16 vCPUs (AMD EPYC)."]}}